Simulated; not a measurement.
{"formula": "Ba2CaAg2", "space_group": "P4/mbm", "property": "vacancy", "of": {"defect": "Ag vacancy", "charge": 0}, "method": {"name": "r²SCAN supercell, relaxed in a fixed cell", "program": "dft", "known_error": "In 25 pure metals the vacancy's energy was 0.3 eV from the measured one on average and up to 1.1 eV off; no alloy or metallic compound was checked, and of magnetic compounds only two oxides, whose O vacancies were 0.3 and 0.9 eV too high."}, "notes": ["It is in a supercell of 60 atoms that repeats every 12.4 Å.", "In the compound the chemical potential of Ag is at most its element's, and wherever it is lower, the vacancy costs less by as much."], "structure": {"cell": {"a": 8.778, "c": 4.772}, "sites": [["Ba", "4g", 0.1709, 0.6709, 0], ["Ca", "2b", 0, 0, 0.5], ["Ag", "4h", 0.379, 0.879, 0.5]], "relaxed_in": "r²SCAN", "starting_structure": "a calculated one from the Alexandria database"}, "values": {"formation_energy_with_its_atom_put_in_its_element_eV": 0.72, "the_same_with_no_atom_moved_eV": 0.77, "element_as": "fcc Ag (space group Fm-3m)", "change_of_net_moment_muB": 0.0}, "ground_state": {"method": "r²SCAN", "program": "dft", "energy_above_hull_meV_per_atom": 14, "magnetic_order": "none"}, "notes_on_the_results": {"notes": ["Relaxing moves the nearest atoms: 1 Ag by 0.17 Å outwards; 2 Ca by 0.15 Å outwards; 6 Ba by 0.01 Å inwards on average.", "A learned potential (PET-OMat) gave DFT its first guess, and found no other low minimum by pushing the atoms around this vacancy."]}, "run_times": {"this_property": ["The learned potential PET-OMat, relaxations of a supercell with a vacancy (59 atoms, 1 defect position): 24 s on 16 vCPUs (Intel Xeon).", "r²SCAN relaxation in a fixed cell, 2 runs (8 k-points, 3 steps): 38 s (60 atoms) and 39 s (59 atoms) on 16 vCPUs (AMD EPYC).", "r²SCAN single point, 4 runs (59 atoms): from 28 s (8 k-points) to 2.5 min (64 k-points) on 16 vCPUs, summing to 7.5 min.", "r²SCAN single point, 2 runs (10 atoms): 10 s (48 k-points) and 26 s (384 k-points) on 4 vCPUs (AMD EPYC).", "Together these used 2.5 vCPU-hours.", "Its runs, timed or not, include those on the perfect crystal, but not any shared ones behind its element's energy."]}}